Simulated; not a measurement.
{"formula": "K3CaCr2O8H", "space_group": "C2/m", "property": "effective masses", "method": {"name": "r²SCAN+U without spin–orbit coupling or phonons, as the bare bands' conductivity masses, averaged over each edge's carriers at 300 K", "program": "The DFT code and BoltzTraP2 26.3.1"}, "notes": ["A carrier's mass is the harmonic mean over directions.", "The distance to the next band is the least at one k-point, among the states within 0.1 eV of the edge.", "The masses are averaged over magnetic domains.", "The moments are held in their order, which a real crystal may have lost at 300 K. Another order, even of nearly the same energy, can halve or double a heavy mass.", "Values are capped at 50 mₑ. A heavier mass is only rough, and the interpolation's noise can make it far too light.", "These masses can depend strongly on the U, and with the same U two codes differed by a quarter in one of our tests. Real carriers in such a crystal may hop as small polarons, which are left out.", "The remaining notes are on the crystal's structure and ground state.", "r²SCAN+U can choose the wrong magnetic order, or give one to a crystal that really has none."], "caution": "Some of these results are doubtful; see the notes after them.", "values": {"electron_mass_mₑ": 11, "electron_masses_by_direction_mₑ": {"along a": 5.7, "along b": 13, "normal to the ab plane": "over 50"}, "electron_density_of_states_mass_mₑ": 9.8, "effective_density_of_conduction_states_at_300_K_per_cm3": 7.7e+20, "distance_to_the_next_conduction_band_of_its_spin_eV": 0.02, "hole_mass_mₑ": 23, "hole_masses_by_direction_mₑ": {"at 5° from a": 15, "at 5° from the normal to the ab plane": 32, "along b": 33}, "hole_density_of_states_mass_mₑ": 16, "effective_density_of_valence_states_at_300_K_per_cm3": 1.6e+21, "distance_to_the_next_valence_band_of_its_spin_eV": 0.0}, "structure": {"cell": {"a": 10.183, "b": 5.913, "c": 7.576, "beta": 92.6}, "sites": [["K", "2a", 0, 0, 0], ["K", "4i", 0.3353, 0, 0.3218], ["Ca", "2c", 0, 0, 0.5], ["Cr", "4i", 0.3319, 0, 0.7594], ["O", "4i", 0.1675, 0, 0.7209], ["O", "4i", 0.3818, 0, 0.9807], ["O", "8j", 0.1057, 0.265, 0.3319], ["H", "2b", 0, 0.5, 0]], "relaxed_in": "r²SCAN+U (U = 1 eV on Cr)", "starting_structure": "a calculated one from the Open Quantum Materials Database"}, "ground_state": {"method": "r²SCAN+U", "program": "dft", "energy_above_hull_meV_per_atom": 67, "magnetic_order": "antiferromagnetic"}, "notes_on_the_results": {"notes": ["Electrons: 5.71 mₑ along a, 12.9 along b and 51 normal to the ab plane, with a harmonic mean of 11.0. Their density-of-states mass, with all bands and valleys, is 9.79 mₑ. At the edge's own wavevector, the next band of its spin lies 0.14 eV higher. Among the states within 0.1 eV of the edge, that vertical distance falls to about 0.02 eV.", "The gap of these bands, 0.67 eV, is well under HSE06's, 2.47, but HSE06 can overstate the gaps of such compounds, so either may be the nearer.", "The magnetic cell is twice as large as the crystal's primitive cell. That folds the bands, so the next band can be the same one, brought from another wavevector.", "The remaining notes are on the crystal's structure and ground state.", "In our tests on oxides of tetravalent or pentavalent Cr, so narrow a gap in r²SCAN with a U was typically a quarter of HSE06's. So it may be several times too narrow, though the only one that we could set against measurement was too wide."], "on_the_method": {"known_error": "We have no test on magnets or on bands as narrow as its electrons' and holes', whose masses depend strongly on the functional and the U, and whose real carriers often hop as small polarons."}}, "run_times": {"this_property": ["r²SCAN+U single point with band energies, 5 runs (30 atoms, 120 k-points, spin-polarised): from 56 s (bands at 58 k-points) to 4.4 min (bands at 296 k-points) on 16 vCPUs (Intel Xeon), summing to 11 min.", "BoltzTraP2, band interpolation and Boltzmann transport (30 atoms, 8 bands, 322 irreducible k-points): 3 s on 4 vCPUs (AMD EPYC).", "Together these used 2.9 vCPU-hours."]}}